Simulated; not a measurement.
{"material": "amorphous Zr₀.₆Hf₀.₄O₂ on GaN", "family": "amorphous insulators on GaN and silicon carbide", "design": {"channel": "GaN", "host": "Zr", "guest": "Hf", "share": 0.4, "nitrogen": 0}, "what": "one cell of amorphous Zr₀.₆Hf₀.₄O₂", "formula": "Hf13Zr20O66", "method": "Quenched from the melt with the learned potential PET-MAD, which also gave the vibrations, and relaxed with its cell in r²SCAN (our DFT code). The gap with vibrations is from one snapshot, so its difference from the gap at rest is noisy. A gap is at Γ. It passes over one filled level for every 20 anions, and up to as many empty ones that are spread over fewer than ten atoms. The optical permittivity is from r²SCAN in VASP.", "check_against_measurements": {"summary": "Barriers for holes were compared with 18 photoemission values from three groups, mostly of simple oxides on GaN. A change of insulator within one group's values was 0.63 eV off, against 1.03 eV for predicting no change, but among the metal oxides alone it was hardly better than predicting no change. Barriers for electrons failed the same check (1.6 eV off, no better than no change), and oxynitrides, the interface's own dipole and the other properties are unchecked.", "properties": {"barrier for holes": {"bar": "missed, with an error in a change of 0.63 eV, where 0.5 was allowed and predicting no change gives 1.03", "least_change_taken_as_resolved": "0.65 eV"}}, "failed": {"barrier for electrons": "an error in a change of 1.63 eV, against a bar of 0.50 and 1.60 for predicting no change"}}, "known_limit": "Against 12 measured cases on GaN and SiC, ten of this method's conduction edges were within about 0.8 eV, as often high as low. MgO's was about 3 eV too low, and that of an oxide of Al and Ti 1.5 eV too high. So a change in the barrier for electrons between insulators was no better than predicting none.", "caveats": ["By our own rule, a cell is partly crystallised if its cations' strongest Bragg peak is over half a perfect crystal's. Glassy ones have 0.15 to 0.4 of it, and some lie between.", "The hybrid's gaps of these glasses can miss those of real films by about 2 eV either way. Silica's is 9.9 eV against a measured 8.9 (Afanas'ev and Stesmans, 2000), and MgO's barriers on GaN are 2.3 eV for holes and 0.1 for electrons, against a measured 1.2 and 2.8 (Supardan and colleagues, 2019)."], "quench_ps": 13.8, "partly_crystallised": false, "density_g_cm3": 6.91, "optical_permittivity_zz": 4.49, "gap_ev": {"r2scan": 4.264, "hse06": 5.354, "dielectric_dependent_pbe0": 5.862, "dielectric_dependent_pbe0_with_vibrations": 5.554}, "cations": {"Hf": {"anions_around": 6.077, "median_bond_angstrom": 2.095}, "Zr": {"anions_around": 6.9, "median_bond_angstrom": 2.148}}, "largest_force_left_ev_angstrom": 0.017, "structure_from_learned_potential": {"lattice_angstrom": [[10.819, 0.0, 0.0], [0.0, 10.819, 0.0], [0.0, 0.0, 10.819]], "sites_fractional": [["O", 0.1772, 0.4454, 0.7803], ["Hf", 0.0794, 0.2851, 0.1594], ["Zr", 0.7322, 0.9756, 0.9208], ["Hf", 0.4798, 0.3282, 0.572], ["O", 0.0997, 0.9467, 0.7308], ["O", 0.4214, 0.457, 0.8904], ["O", 0.6326, 0.9151, 0.5658], ["Hf", 0.3049, 0.6249, 0.0961], ["Hf", 0.1013, 0.6009, 0.7258], ["Zr", 0.4215, 0.8591, 0.285], ["O", 0.884, 0.8173, 0.5685], ["O", 0.9992, 0.3846, 0.3179], ["Zr", 0.3504, 0.1477, 0.1025], ["Zr", 0.5141, 0.6039, 0.8081], ["O", 0.5327, 0.9806, 0.942], ["O", 0.7384, 0.6622, 0.4989], ["O", 0.2913, 0.0778, 0.9278], ["O", 0.4809, 0.2612, 0.1913], ["Zr", 0.0969, 0.5419, 0.3891], ["O", 0.7502, 0.8869, 0.0978], ["Zr", 0.7101, 0.782, 0.6674], ["Hf", 0.2921, 0.3185, 0.8615], ["O", 0.9321, 0.1423, 0.7608], ["O", 0.2466, 0.2317, 0.2526], ["O", 0.4603, 0.2284, 0.9563], ["O", 0.2375, 0.7064, 0.6643], ["O", 0.8415, 0.0901, 0.5167], ["O", 0.5834, 0.1922, 0.4592], ["O", 0.375, 0.9291, 0.7651], ["Zr", 0.3442, 0.3969, 0.2969], ["O", 0.6186, 0.5683, 0.9741], ["O", 0.0997, 0.9709, 0.489], ["Zr", 0.8869, 0.028, 0.1621], ["O", 0.6377, 0.339, 0.6554], ["O", 0.9187, 0.4101, 0.8013], ["O", 0.1698, 0.8718, 0.962], ["O", 0.311, 0.8199, 0.4603], ["Zr", 0.4732, 0.0907, 0.8034], ["O", 0.7049, 0.3676, 0.9035], ["O", 0.663, 0.7849, 0.8861], ["O", 0.1936, 0.4808, 0.2207], ["O", 0.3982, 0.2467, 0.7205], ["Zr", 0.9405, 0.9863, 0.6338], ["O", 0.3737, 0.9661, 0.1207], ["O", 0.1424, 0.6295, 0.0156], ["O", 0.3252, 0.2934, 0.4602], ["Hf", 0.0149, 0.7625, 0.0091], ["O", 0.5108, 0.7277, 0.666], ["O", 0.8069, 0.9213, 0.7531], ["Hf", 0.3616, 0.8831, 0.9528], ["O", 0.7201, 0.6527, 0.2463], ["O", 0.7866, 0.1126, 0.0362], ["Zr", 0.7684, 0.2675, 0.7547], ["O", 0.4842, 0.7547, 0.1323], ["O", 0.9387, 0.9333, 0.9593], ["O", 0.0653, 0.7266, 0.4336], ["O", 0.7035, 0.5959, 0.7451], ["O", 0.0087, 0.1461, 0.2882], ["O", 0.2829, 0.5383, 0.4295], ["Hf", 0.679, 0.0243, 0.4318], ["O", 0.9494, 0.3874, 0.0762], ["O", 0.3214, 0.0662, 0.562], ["O", 0.3807, 0.6976, 0.9252], ["O", 0.2313, 0.2962, 0.0349], ["O", 0.6563, 0.1145, 0.7887], ["Zr", 0.8095, 0.5358, 0.8832], ["Zr", 0.2491, 0.9117, 0.6206], ["Zr", 0.5506, 0.3884, 0.0221], ["Zr", 0.215, 0.1381, 0.4296], ["O", 0.9512, 0.6141, 0.2853], ["Hf", 0.1415, 0.8615, 0.3288], ["O", 0.8715, 0.3164, 0.5952], ["O", 0.0531, 0.5048, 0.5755], ["Hf", 0.6368, 0.5709, 0.3833], ["O", 0.5193, 0.4216, 0.3932], ["Hf", 0.661, 0.7308, 0.0721], ["O", 0.7659, 0.4082, 0.3693], ["Hf", 0.3822, 0.6571, 0.5395], ["O", 0.4281, 0.4918, 0.1472], ["O", 0.2558, 0.7469, 0.227], ["Zr", 0.0405, 0.3152, 0.6873], ["O", 0.2673, 0.9969, 0.3107], ["O", 0.7692, 0.1608, 0.2932], ["O", 0.1498, 0.2092, 0.7961], ["O", 0.8138, 0.9202, 0.3335], ["O", 0.4425, 0.5037, 0.6383], ["O", 0.496, 0.6891, 0.3899], ["Zr", 0.9018, 0.2495, 0.4241], ["O", 0.0117, 0.8584, 0.1928], ["O", 0.8502, 0.634, 0.0462], ["O", 0.9672, 0.6709, 0.8341], ["Zr", 0.8688, 0.7556, 0.3894], ["Zr", 0.8555, 0.4841, 0.1952], ["Hf", 0.6326, 0.2836, 0.3004], ["O", 0.681, 0.405, 0.1574], ["O", 0.0748, 0.2294, 0.5206], ["O", 0.047, 0.1256, 0.0632], ["O", 0.5523, 0.975, 0.3087], ["Zr", 0.0906, 0.0482, 0.8975]]}, "structure_after_r2scan": {"lattice_angstrom": [[10.869, -0.057, 0.221], [-0.057, 10.863, 0.101], [0.221, 0.101, 10.59]], "sites_fractional": [["O", 0.2056, 0.4223, 0.7825], ["Hf", 0.0736, 0.2824, 0.1604], ["Zr", 0.7144, 0.982, 0.9169], ["Hf", 0.4762, 0.3318, 0.5766], ["O", 0.0848, 0.9505, 0.7327], ["O", 0.4371, 0.4398, 0.8766], ["O", 0.6131, 0.9413, 0.5961], ["Hf", 0.2983, 0.6135, 0.0856], ["Hf", 0.1129, 0.5811, 0.7758], ["Zr", 0.4314, 0.8454, 0.2776], ["O", 0.8816, 0.8478, 0.5636], ["O", 0.006, 0.3867, 0.3277], ["Zr", 0.3472, 0.1389, 0.1234], ["Zr", 0.519, 0.6008, 0.807], ["O", 0.5251, 0.9602, 0.8792], ["O", 0.7415, 0.6876, 0.5009], ["O", 0.2778, 0.0731, 0.9555], ["O", 0.4705, 0.2578, 0.2141], ["Zr", 0.095, 0.5448, 0.4046], ["O", 0.7329, 0.8872, 0.1003], ["Zr", 0.7166, 0.7909, 0.6758], ["Hf", 0.3092, 0.2867, 0.8667], ["O", 0.9321, 0.1627, 0.7665], ["O", 0.2335, 0.2429, 0.2665], ["O", 0.4589, 0.2254, 0.9795], ["O", 0.2309, 0.7021, 0.6703], ["O", 0.814, 0.1148, 0.5391], ["O", 0.5665, 0.1863, 0.4709], ["O", 0.3413, 0.9244, 0.7584], ["Zr", 0.341, 0.4018, 0.299], ["O", 0.6249, 0.5642, 0.97], ["O", 0.1028, 0.9705, 0.4805], ["Zr", 0.8712, 0.0303, 0.158], ["O", 0.6442, 0.3584, 0.6294], ["O", 0.9638, 0.4492, 0.808], ["O", 0.1644, 0.869, 0.964], ["O", 0.3054, 0.8159, 0.4441], ["Zr", 0.4898, 0.0414, 0.7068], ["O", 0.7218, 0.3714, 0.8861], ["O", 0.6802, 0.7821, 0.8841], ["O", 0.1964, 0.4972, 0.2187], ["O", 0.4188, 0.2169, 0.718], ["Zr", 0.9428, 0.0149, 0.6308], ["O", 0.4158, 0.9637, 0.1112], ["O", 0.1488, 0.6194, 0.971], ["O", 0.3178, 0.2958, 0.475], ["Hf", 0.0092, 0.7674, 0.0013], ["O", 0.5151, 0.7306, 0.667], ["O", 0.8092, 0.9394, 0.7547], ["Hf", 0.3595, 0.8894, 0.9476], ["O", 0.7079, 0.6305, 0.2472], ["O", 0.7666, 0.1129, 0.037], ["Zr", 0.76, 0.2669, 0.7339], ["O", 0.4938, 0.7337, 0.14], ["O", 0.9336, 0.9325, 0.9712], ["O", 0.0707, 0.7333, 0.4317], ["O", 0.7131, 0.6024, 0.7364], ["O", 0.9899, 0.15, 0.2883], ["O", 0.2866, 0.5441, 0.4267], ["Hf", 0.6739, 0.0302, 0.4346], ["O", 0.9529, 0.3925, 0.0825], ["O", 0.3296, 0.0443, 0.555], ["O", 0.3896, 0.6995, 0.9238], ["O", 0.227, 0.2884, 0.0402], ["O", 0.6512, 0.1228, 0.7767], ["Zr", 0.8167, 0.5443, 0.8765], ["Zr", 0.2252, 0.8937, 0.6172], ["Zr", 0.5571, 0.379, 0.0173], ["Zr", 0.2195, 0.1369, 0.4375], ["O", 0.9363, 0.6074, 0.3119], ["Hf", 0.1496, 0.8648, 0.3152], ["O", 0.8885, 0.3396, 0.5984], ["O", 0.0808, 0.4998, 0.5879], ["Hf", 0.6423, 0.5708, 0.409], ["O", 0.5161, 0.4254, 0.3926], ["Hf", 0.6664, 0.721, 0.0752], ["O", 0.7616, 0.4073, 0.3749], ["Hf", 0.3778, 0.6577, 0.5433], ["O", 0.4235, 0.4827, 0.1332], ["O", 0.2567, 0.7576, 0.1973], ["Zr", 0.0541, 0.3166, 0.6935], ["O", 0.2644, 0.013, 0.2849], ["O", 0.7568, 0.1628, 0.3019], ["O", 0.1635, 0.1935, 0.7887], ["O", 0.8059, 0.9319, 0.3347], ["O", 0.4464, 0.5096, 0.634], ["O", 0.5035, 0.6891, 0.3978], ["Zr", 0.8966, 0.2562, 0.4273], ["O", 0.0001, 0.8491, 0.207], ["O", 0.8541, 0.6326, 0.0507], ["O", 0.9643, 0.6902, 0.8327], ["Zr", 0.8814, 0.7727, 0.3897], ["Zr", 0.8528, 0.4858, 0.2023], ["Hf", 0.6248, 0.2876, 0.3051], ["O", 0.6883, 0.3883, 0.1506], ["O", 0.0636, 0.2005, 0.5328], ["O", 0.0273, 0.1293, 0.061], ["O", 0.546, 0.9666, 0.3284], ["Zr", 0.0939, 0.0474, 0.9034]]}, "run_times": ["r²SCAN and HSE06 on the channel's crystal in our DFT code (4 atoms): 11 s on 16 vCPUs (Intel Xeon).", "melt, quench and vibrations of the glass with PET-MAD, 6 runs (99 atoms): 1,718 to 1,877 s each on 4 vCPUs (AMD EPYC).", "r²SCAN relaxation of the glass in our DFT code, 6 runs (99 atoms): 141 to 843 s each on 16 vCPUs (AMD EPYC, Intel Xeon).", "levels of the glass in our DFT code, once with HSE06 and twice with dielectric-dependent PBE0, 6 runs (99 atoms): 269 to 452 s each on 16 vCPUs (AMD EPYC).", "melt and quench of the insulator on the channel with PET-MAD, 10 runs (282 atoms): 961 to 1,487 s each on 16 vCPUs (AMD EPYC).", "r²SCAN relaxation of the stack in our DFT code, 10 runs (372 atoms): 324 to 933 s each on 16 vCPUs (Intel Xeon)."]}